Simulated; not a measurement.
{"formula": "Mo3Si", "space_group": "Pm-3n", "property": "the elastic constants, and the bulk, shear and Young's moduli", "method": {"name": "small strains, starting from the crystal as relaxed in rVV10", "program": "VASP 6.6.1", "run_in": "rVV10", "as_run": ["VASP strained the relaxed crystal, in rVV10."], "in_general": "The cell is strained slightly along each independent direction, its atoms are relaxed, and the elastic constants are read from the stresses, in the ground state's own method and magnetic order. The moduli are Hill's means for a dense polycrystal at 0 K. They say how a perfect crystal gives at first, and nothing of when it yields or breaks. Our DFT code, VASP or ABINIT gives the forces and stresses, and our own scripts fit the constants to them. Outside our DFT code they also relax the atoms, and they correct VASP's stress for its cutoff."}, "notes": ["VASP strained the relaxed crystal, in rVV10."], "structure": {"cell": {"a": 4.94}, "sites": [["Mo", "6c", 0.25, 0, 0.5], ["Si", "2a", 0, 0, 0]], "relaxed_in": "rVV10", "starting_structure": "a measured one from the Crystallography Open Database"}, "values": {"bulk_modulus_in_GPa": 242, "shear_modulus_in_GPa": 128, "Young's_modulus_in_GPa": 325}, "notes_on_the_results": {"notes": ["Elastic constants in GPa (atoms relaxed under strains of about 2%): C₁₁ = 457, C₁₂ = 134, C₄₄ = 109.", "A polycrystal, by Hill's mean: bulk modulus 242 GPa, shear modulus 128 GPa, Young's modulus 325 GPa, Poisson's ratio 0.28."]}, "run_times": {"this_calculation": ["The learned potential PET-OMat, finite-difference Hessian to precondition DFT's relaxation, 2 runs (8 atoms): 10 s each on 4 vCPUs (AMD EPYC).", "VASP, rVV10 relaxation in a fixed cell for the elastic constants, 2 runs (8 atoms, 14×14×14 k-mesh, 3 steps): 16 to 17 min each on 16 vCPUs (AMD EPYC).", "Together these used 8.9 vCPU-hours."]}}